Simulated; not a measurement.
{"material": "amorphous Si₃₇Hf₃₆Al₂₇ oxide", "family": "amorphous high-κ oxides", "design": {"base": "Al", "second": "Hf", "second_percent": 36, "third": "Si", "third_percent": 37, "fourth": null, "fourth_percent": 0, "nitrogen": 0}, "nominal_atomic_percent": {"Al": 9.42, "Hf": 12.57, "O": 65.1, "Si": 12.91}, "method": "One cell of this glass, which learned potentials quenched from the melt and DFT then relaxed. One cell's values scatter about the glass's. Springs kept the hot anions from pairing. So fast a quench leaves more disorder than a real glass has, and the composition may really crystallise or unmix. VASP then calculated the cells in r²SCAN+rVV10 at one k-point, without spin. A cell counts as relaxed if no force is over 0.15 eV/Å. A learned potential proposes how the ions follow a strain or a field, and directions in which it slides are pinned. That can leave one cell's modulus a fifth too high. The moduli are Voigt's averages, an upper bound. Neighbours are counted within 1.32 times the cation's usual distance to its three nearest anions, and their means are over the cations. The mean bond length averages each kind of bond's median. The formation energy is from the elements' crystals and molecules, whose runs had their own cutoff and k-meshes, with no correction. The electrons' responses are plain r²SCAN's. The spectrum is of independent electrons on a finer mesh, with the empty bands raised by HSE06's shift. Tauc's line is fitted where α is 30,000 to 200,000 per cm, and no gap is given where it ends well below the cells' lowest transitions. The index is at 633 nm, from ε∞ in a finite field, with that spectrum's dispersion.", "check_against_measurements": {"summary": "Against measurements on dense films and bulk glasses of oxides and oxynitrides, this method's mean error, and its root-mean-square error in a change, were: density 1% low and 5% (45 cases); Young's modulus 18% low and 21% (29 cases); index 1% high and 3% (34 cases); dielectric constant κ 3% low and 37% (76 cases); Tauc gap 13% low and 23% (31 cases, and 1 with no value). Over amorphous materials of all sorts, they were 1% high and 2% for 50 bond lengths, and 1% high and 13% for 53 coordination numbers. No formation energy or thermal conductivity was compared.", "properties": {"density": {"bar": "met", "least_change_taken_as_resolved": "12%"}, "Young's modulus": {"bar": "missed, with an error in a change of 21% (23% among films), against a bar of 11% and 64% for predicting no change", "least_change_taken_as_resolved": "26%"}, "refractive index": {"bar": "missed, with an error in a change of 4.1% among films, against a bar of 3.5% and 19% for predicting no change", "least_change_taken_as_resolved": "7%"}, "dielectric constant κ": {"bar": "missed, with an error in a change of 37% (45% among films), against a bar of 15% and 90% for predicting no change", "least_change_taken_as_resolved": "57%"}, "Tauc gap": {"bar": "missed, with an error in a change of 23%, against a bar of 9% and 39% for predicting no change", "least_change_taken_as_resolved": "26%"}, "mean bond length": {"bar": "missed, with an error in a change of 2.7% among films, against a bar of 2% and 22% for predicting no change", "least_change_taken_as_resolved": "4%"}, "mean coordination number": {"bar": "missed, with an error in a change of 13% (15% among films), against a bar of 10% and 69% for predicting no change", "least_change_taken_as_resolved": "17%"}}}, "atoms_in_the_cell": {"Al": 8, "Hf": 12, "O": 64, "Si": 14}, "density_g_per_cm3": 4.813, "youngs_modulus_gpa": 97.407, "mean_coordination": 4.676, "mean_bond_length_angstrom": 1.861, "formation_energy_ev_per_atom": -3.267, "static_dielectric_constant": 7.919, "refractive_index": 1.714, "tauc_gap_ev": 6.045, "bulk_modulus_gpa": 73.146, "shear_modulus_gpa": 38.108, "electronic_dielectric_constant": 2.883, "hse06_gap_between_levels_at_gamma_ev": 5.889, "failures": [], "structure_from_the_learned_potential": {"cubic_cell_side_angstrom": 10.988, "positions_angstrom": {"Al": [[1.603, 8.48, 6.215], [2.274, 5.855, 7.536], [6.599, 1.261, 9.639], [5.101, 7.268, 8.124], [2.741, 7.661, 10.024], [4.044, 4.24, 6.738], [6.632, 9.559, 6.197], [9.429, 7.56, 2.12]], "Hf": [[7.819, 9.684, 9.537], [9.312, 8.243, 7.053], [0.552, 10.409, 0.355], [4.35, 10.143, 8.083], [7.2, 2.446, 3.407], [9.681, 2.263, 5.415], [2.016, 5.634, 4.166], [10.846, 7.406, 10.024], [2.355, 10.976, 3.925], [1.112, 0.132, 7.425], [9.26, 4.352, 0.493], [9.753, 1.545, 8.911]], "O": [[4.21, 10.592, 3.908], [9.116, 1.293, 3.594], [7.352, 1.969, 5.465], [7.439, 5.245, 6.291], [5.489, 4.423, 9.411], [3.224, 2.972, 9.904], [1.946, 4.099, 2.946], [5.931, 3.955, 3.428], [5.63, 0.233, 6.713], [8.083, 4.666, 8.711], [7.193, 1.893, 8.093], [1.737, 7.133, 2.935], [6.68, 9.905, 4.524], [7.947, 9.771, 7.458], [8.726, 6.413, 4.363], [1.894, 6.784, 6.053], [1.826, 0.872, 10.937], [9.662, 5.659, 2.186], [1.86, 0.62, 5.725], [9.656, 6.287, 7.234], [4.124, 5.944, 7.545], [6.54, 6.764, 8.946], [5.622, 9.333, 2.136], [10.21, 0.957, 6.903], [2.348, 4.192, 7.11], [4.019, 5.848, 2.826], [10.684, 10.79, 9.438], [10.216, 8.314, 0.693], [0.393, 2.577, 4.544], [0.067, 9.161, 6.803], [2.989, 0.616, 8.598], [9.775, 2.914, 10.245], [9.54, 3.59, 6.926], [8.874, 3.827, 4.103], [8.213, 0.584, 10.024], [5.987, 6.407, 4.448], [7.058, 8.754, 0.011], [5.913, 10.627, 9.326], [10.78, 2.841, 2.011], [1.971, 1.499, 2.767], [3.931, 4.836, 5.033], [3.077, 6.588, 0.332], [1.395, 9.805, 2.259], [4.119, 8.337, 9.2], [8.316, 2.623, 1.618], [5.126, 2.888, 6.73], [7.506, 5.142, 0.066], [1.629, 6.774, 8.896], [0.088, 5.333, 4.465], [10.39, 8.3, 3.373], [1.453, 8.772, 10.445], [7.577, 7.897, 5.971], [5.612, 2.169, 10.69], [5.551, 6.894, 1.055], [2.543, 9.508, 7.257], [7.749, 7.76, 2.273], [0.925, 1.912, 8.661], [9.303, 8.258, 9.049], [10.422, 5.641, 10.567], [5.329, 8.659, 7.028], [10.044, 0.385, 1.259], [1.628, 9.109, 4.578], [6.207, 0.889, 2.838], [4.487, 4.392, 0.785]], "Si": [[4.253, 5.952, 1.187], [2.254, 1.705, 9.618], [7.387, 6.476, 5.226], [8.733, 4.939, 7.274], [6.867, 5.308, 9.57], [6.49, 8.175, 1.404], [0.962, 8.509, 3.181], [4.69, 3.461, 10.47], [5.057, 5.192, 3.914], [5.73, 10.41, 3.35], [6.293, 1.781, 6.724], [1.07, 2.785, 3.08], [9.598, 1.672, 2.07], [9.642, 5.217, 3.785]]}}, "structure_relaxed_by_dft": {"cubic_cell_side_angstrom": 10.921, "positions_angstrom": {"Al": [[1.652, 8.421, 6.168], [2.278, 5.806, 7.48], [6.508, 1.287, 9.625], [5.103, 7.231, 8.071], [2.728, 7.668, 9.938], [4.017, 4.2, 6.68], [6.641, 9.508, 6.188], [9.372, 7.5, 2.105]], "Hf": [[8.057, 9.783, 9.511], [9.294, 8.149, 7.019], [0.436, 10.301, 0.33], [4.382, 10.103, 8.076], [7.146, 2.475, 3.4], [9.64, 2.184, 5.364], [1.996, 5.619, 4.105], [10.824, 7.313, 9.962], [2.372, 10.901, 3.853], [1.112, 0.11, 7.324], [9.22, 4.303, 0.526], [9.578, 1.672, 8.775]], "O": [[4.213, 10.435, 3.895], [9.04, 1.263, 3.581], [7.35, 1.973, 5.437], [7.422, 5.134, 6.273], [5.42, 4.378, 9.367], [3.089, 2.991, 9.876], [1.888, 4.123, 2.845], [5.895, 3.992, 3.376], [5.644, 0.231, 6.662], [8.038, 4.588, 8.722], [7.159, 1.914, 8.062], [1.646, 7.094, 2.864], [6.714, 9.814, 4.497], [7.985, 9.735, 7.435], [8.652, 6.373, 4.352], [1.92, 6.728, 5.989], [1.698, 0.837, 10.84], [9.643, 5.616, 2.201], [1.866, 0.627, 5.646], [9.637, 6.169, 7.199], [4.124, 5.907, 7.466], [6.517, 6.69, 8.898], [5.675, 9.324, 2.058], [10.141, 0.868, 6.806], [2.338, 4.134, 7.106], [4.003, 5.924, 2.805], [10.262, 10.647, 9.432], [10.2, 8.27, 0.699], [0.404, 2.543, 4.462], [0.113, 9.078, 6.769], [2.986, 0.636, 8.552], [9.805, 2.931, 10.184], [9.462, 3.42, 7.01], [8.829, 3.792, 4.107], [8.134, 0.802, 10.048], [5.915, 6.383, 4.517], [7.187, 8.763, 10.88], [5.953, 10.568, 9.275], [10.705, 2.763, 1.948], [2.049, 1.517, 2.703], [3.861, 4.776, 4.966], [2.973, 6.612, 0.344], [1.34, 9.777, 2.229], [4.135, 8.299, 9.158], [8.236, 2.607, 1.612], [5.101, 2.864, 6.656], [7.442, 5.085, 0.126], [1.64, 6.743, 8.815], [0.092, 5.295, 4.511], [10.268, 8.291, 3.382], [1.432, 8.781, 10.289], [7.534, 7.811, 6.02], [5.454, 2.145, 10.655], [5.48, 6.941, 0.905], [2.576, 9.454, 7.206], [7.682, 7.608, 2.2], [0.84, 1.813, 8.586], [9.288, 8.126, 8.989], [10.409, 5.573, 10.553], [5.321, 8.623, 6.988], [9.865, 0.291, 1.281], [1.623, 9.054, 4.538], [6.145, 0.913, 2.878], [4.393, 4.428, 0.789]], "Si": [[4.193, 5.999, 1.156], [2.177, 1.687, 9.553], [7.336, 6.405, 5.252], [8.698, 4.834, 7.282], [6.807, 5.25, 9.558], [6.502, 8.155, 1.289], [0.911, 8.484, 3.157], [4.568, 3.46, 10.43], [5.003, 5.204, 3.888], [5.741, 10.326, 3.335], [6.283, 1.777, 6.68], [1.084, 2.761, 2.997], [9.497, 1.62, 2.047], [9.593, 5.186, 3.797]]}}, "run_times": ["melt and quench on the learned potential PET-MAD-S 1.6 (with VASP's single points, to correct its pressure), 6 runs (98 to 103 atoms): 5,758 to 7,038 s each on 4 vCPUs (AMD EPYC).", "r²SCAN+rVV10 relaxation in VASP, 6 runs (98 to 103 atoms): 233 to 736 s each on 16 vCPUs (AMD EPYC, Intel Xeon).", "r²SCAN response to a field in VASP, 4 runs (98 to 103 atoms): 1,355 to 2,813 s each on 16 vCPUs (AMD EPYC).", "r²SCAN+rVV10 force constants in VASP, 4 runs (98 to 103 atoms): 444 to 897 s each on 16 vCPUs (AMD EPYC, Intel Xeon).", "r²SCAN+rVV10 elastic constants in VASP, 6 runs (98 to 103 atoms): 907 to 1,389 s each on 16 vCPUs (AMD EPYC).", "HSE06 levels in VASP, 4 runs (98 to 103 atoms): 114 to 464 s each on 16 vCPUs (AMD EPYC, Intel Xeon).", "r²SCAN optical spectrum in VASP, 4 runs (98 to 103 atoms): 543 to 1,031 s each on 16 vCPUs (AMD EPYC, Intel Xeon)."]}